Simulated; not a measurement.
{"formula": "BiAlGeO5", "space_group": "C2/c", "property": "relaxed structure and formation energy", "method": {"name": "r²SCAN", "program": "dft", "known_error": "On oxides and halides in our tests, it missed measured formation enthalpies by 0.07 eV per atom and volumes by 1% on average. Its competing phases and elements may have used any of our builds. Put on one zero, their energies agreed within 0.13 meV per atom in nine of ten, but about one magnetic run in fifty ended in another state."}, "notes": ["A learned potential took the relaxation's first steps, and DFT finished it. No distortion of lower symmetry was looked for, except any that an order of spins or orbitals brings, so the crystal may be unstable against one.", "The values with spin–orbit coupling rest on a further run, with no atom moved. All the others leave it out. In our tests on four compounds of Pb, formation energies lay 0.12 eV per atom below measured enthalpies on average without the coupling, and 0.03 below with it.", "The hull is built from a list of measured and predicted phases of these elements, in the same method. Most of those were relaxed by a learned potential and then loosely by DFT, which in a few left the potential's cell as it was.", "Without spin–orbit coupling, which lowers free atoms of Tl, Pb, Bi and Po, the cohesive energy is too high.", "A label such as O1 counts that element's sites, in the structure's order.", "With spin–orbit coupling a gap in r²SCAN is usually too narrow, so it needn't be nearer the real one than the gap without."], "values": {"formation_energy_eV_per_atom": -2.12, "energy_above_hull_meV_per_atom": 38, "cohesive_energy_eV_per_atom": 5.12, "band_gap_eV": 2.96, "gap_is_direct": false, "least_direct_gap_eV": 3.0, "density_g_per_cm3": 6.85, "volume_Å3_per_atom": 11.78, "magnetic_order": "none", "formation_energy_with_spin_orbit_eV_per_atom": -2.058, "band_gap_with_spin_orbit_eV": 2.58, "least_direct_gap_with_spin_orbit_eV": 2.61, "dimensions_of_bonding": 3, "is_polar": false, "nearest_neighbours_Å": {"Ge–O": 1.74, "Al–O": 1.84, "Bi–O": 2.14}, "neighbours": {"Bi": "7 O (1 at 2.14 and 6 at 2.42 to 2.71 Å) [2 more O at 3.18 Å]", "Al": "6 O (2 at 1.84, 2 at 1.95 and 2 at 1.98 Å) [AlO₆ octahedron, angles 85 to 95°]", "Ge": "4 O (2 at 1.74 and 2 at 1.78 Å) [GeO₄ tetrahedron, angles 106 to 113°]", "O1": "2 Al at 1.84 Å (142° apart) and 1 Bi at 2.14 Å", "O2": "1 Ge at 1.78 Å, 1 Al at 1.98 Å (Ge–O–Al 126°) and 2 Bi at 2.42 and 2.46 Å", "O3": "1 Ge at 1.74 Å, 1 Al at 1.95 Å (Ge–O–Al 140°) and 1 Bi at 2.71 Å"}, "shortest_distances_of_other_pairs_Å": {"Bi–Al": 3.25, "Bi–Ge": 3.27, "Al–Ge": 3.34, "Al–Al": 3.47, "Bi–Bi": 3.91, "Ge–Ge": 3.98}, "lowest_mixture_of_other_formulas": [{"formula": "Bi4Ge3O12", "space_group": "I-43d", "share_of_atoms": 0.594, "formation_energy_eV_per_atom": -1.602, "structure_is_from": "the Materials Project"}, {"formula": "Al2GeO5", "space_group": "P-1", "share_of_atoms": 0.25, "formation_energy_eV_per_atom": -2.762, "structure_is_by_analogy": true}, {"formula": "Al2O3", "space_group": "R-3c", "share_of_atoms": 0.156, "formation_energy_eV_per_atom": -3.308, "structure_is_from": "the Materials Project"}], "energy_above_that_mixture_meV_per_atom": 38}, "structure": {"cell": {"a": 6.626, "b": 8.868, "c": 6.948, "beta": 112.59}, "sites": [["Bi", "4e", 0, 0.3092, 0.25], ["Al", "4a", 0, 0, 0], ["Ge", "4e", 0, 0.6778, 0.25], ["O", "4e", 0, 0.0676, 0.25], ["O", "8f", 0.1051, 0.205, 0.6029], ["O", "8f", 0.2002, 0.4322, 0.9319]], "relaxed_in": "r²SCAN", "before_relaxation": {"source": "a calculated one from the Alexandria database", "space_group": "C2/c", "cell": {"a": 6.699, "b": 8.956, "c": 7.02, "beta": 112.74}, "sites": [["Bi", "4e", 0, 0.3105, 0.25], ["Al", "4a", 0, 0, 0], ["Ge", "4e", 0, 0.6766, 0.25], ["O", "4e", 0, 0.0665, 0.25], ["O", "8f", 0.104, 0.2057, 0.602], ["O", "8f", 0.1986, 0.4356, 0.9308]]}}, "notes_on_the_results": {"notes": ["Through its 7 O, Bi shares edges with 2 Bi, 4 Al and 1 Ge, and corners with 4 Ge. Through its 6 O, Al shares edges with 4 Bi, and corners with 2 Al (Al–O–Al 142°) and 4 Ge. Through its 4 O, Ge shares an edge with 1 Bi, and corners with 4 Bi and 4 Al.", "The formation energy is relative to rhombohedral Bi, fcc Al, diamond Ge and O₂ molecules.", "Another structure of this formula, one built by analogy with a form of YAlGeO₅, in space group Pbam, lies 25 meV per atom below the crystal. That structure has a formation energy of −2.146 eV per atom and 11.2 Å³ per atom, and is listed with 32 atoms in its primitive cell. On its own mesh of k-points, that structure's gap is 2.8 eV in r²SCAN.", "No moments survive from a start with parallel spins.", "The band gap is indirect, from Γ to a point near k = (0.2, 0, −0.22). At their nearest, the two edges' k-points lie 0.23 Å⁻¹ apart. The least direct gap lies at a point near k = (0.12, 0, −0.14). Here k is in the reciprocal axes of the conventional cell.", "Without spin–orbit coupling, a wide gap in r²SCAN of an oxide of Bi is typically within about 10% of the measured edge of absorption."]}, "run_times": {"relaxation_and_ground_state": ["The learned potential PET-MAD, first guess at the structure, which DFT may not use (16 atoms): 10 s on 4 vCPUs (Intel Xeon).", "r²SCAN single point, 2 runs (16 atoms): 7 s (36 k-points) and 14 s (48 k-points, spin-polarised) on 4 vCPUs (AMD EPYC).", "r²SCAN single point (16 atoms, 245 k-points): 9 s on 16 vCPUs (AMD EPYC).", "r²SCAN relaxation (16 atoms, 48 k-points, 6 steps): 9 s on 16 vCPUs (AMD EPYC).", "r²SCAN single point with band energies (16 atoms, 48 k-points, bands at 105 k-points): 8 s on 16 vCPUs (AMD EPYC).", "r²SCAN single point with band energies (16 atoms, 48 k-points, bands at 24 k-points): 12 s on 4 vCPUs (AMD EPYC).", "r²SCAN+SOC single point with band energies, 2 runs (16 atoms, 36 k-points): 9 s (bands at 13 k-points) and 10 s (with a search for the band edges over many further k-points) on 16 vCPUs (AMD EPYC).", "Together these used 15 vCPU-minutes."]}}